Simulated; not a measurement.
{"formula": "HfBi", "space_group": "Pmmn", "property": "optical response and colour of a metal", "method": {"name": "r²SCAN+rVV10", "program": "dft", "known_error": "In our tests on 21 metals, its reflectance near 633 nm missed the measured one by 4 percentage points in the median, but by 19 to 28 in copper, TiN and AuAl₂, and in an earlier test by 38 in VN."}, "notes": ["The spectrum is that of independent particles, without local fields or spin–orbit coupling. The free electrons' damping isn't calculated, but taken as 0.1 eV. The transitions between bands are smeared by 0.1 eV, and their lifetimes, which would smooth peaks and dips, are left out.", "A reflectance is a flat surface's at normal incidence, and the colour is that of its mirror reflection in daylight. They and ε are means over polarisations. The film is free-standing and has that mean ε, and the sunlight is AM1.5G. The sphere is far smaller than the wavelength, and a value for a range is a mean over photon energy. The dip is the lowest clear local minimum from 390 to 750 nm, and its place is only rough.", "Local fields would change ε most for light polarised perpendicular to its layers.", "The lowest plasmon is taken as the first energy at which ε₁ rises through zero with an ε₂ under 2, or under 5 if that zero is sharp. The strongest peak of energy loss can lie far higher. Over 8 eV ε₁ often grazes zero, so the plasmon can be many eV wide, and another zero could have counted. Its energy hasn't been tested against measurement."], "values": {"unscreened_plasma_energy_of_free_electrons_eV": 4.65, "least_unscreened_plasma_energy_over_polarisations_eV": 2.15, "polarisation_of_plasmon_and_onset": "along a", "lowest_plasmon_eV": 16.69, "interband_onset_eV": null, "reflectance_percent": {"450 nm": 46, "550 nm": 47, "633 nm": 46, "650 nm": 46}, "permittivity_at_633_nm": {"ε1": 9.2, "ε2": 15}, "dip_in_reflectance": {"wavelength_nm": 390, "reflectance_percent": 44}, "interband_ε2": {"0.5 eV": 25, "0.75 eV": 17, "1 eV": 11, "1.25 eV": 9.7, "1.5 eV": 11, "2 eV": 15, "3 eV": 14, "5 eV": 10}, "colour_CIELAB": {"L*": 74, "a*": 0, "b*": 1, "C*": 1}, "sunlight_absorbed_by_an_opaque_piece_percent": 50, "daylight_through_a_10_nm_film_percent": 27, "width_of_hyperbolic_range_eV": 0.77, "absorption_of_a_small_sphere_in_water_um2_per_um3": {"400 to 700 nm": 12, "700 to 1350 nm": 5.2}, "mean_interband_ε2_from_800_to_2500_nm": 14}, "structure": {"origin_choice": 2, "cell": {"a": 3.41, "b": 4.008, "c": 7.862}, "sites": [["Hf", "2a", 0.25, 0.25, 0.1072], ["Bi", "2a", 0.25, 0.25, 0.6979]], "relaxed_in": "r²SCAN+rVV10", "starting_structure": "a calculated one from the Alexandria database"}, "ground_state": {"method": "r²SCAN+rVV10", "program": "dft", "energy_above_hull_meV_per_atom": 30, "magnetic_order": "none"}, "notes_on_the_results": {"notes": ["The free electrons' plasma energy is 4.65 eV (6.9 along a, 3.6 along b and 2.2 along c). The plasmon is given for light polarised along a, where the crystal conducts best. That polarisation's ε₁ first rises through zero at 1.87 eV, but with an ε₂ of 13 that is too damped to count as a plasmon. The lowest zero that is sharp, or has little loss, is the plasmon at 16.69 eV.", "Up to 8 eV, the mean ε₂ of the transitions between bands has local peaks of 26 at 0.5 eV, 16 at 2.2 eV, 16 at 3.5 eV and 6.7 at 7.0 eV. For light polarised along a, the ε₂ of the transitions between bands is already over 1 at 0.3 eV, the lowest energy that is looked at, so no onset is given. A clear window, in which it stays under 1 just above the plasmon, is looked for only where the plasmon lies under 5 eV.", "At 633 nm, depending on the polarisation, it reflects 47% along a, 50% along b and 41% along c, a contrast of 9 points.", "Between 0.5 and 5 eV, a small sphere of it in water absorbs with its most prominent peak at 4.32 eV, where its cross-section for each volume is 40 μm² per μm³ and ε is −1.1 + 10i for the polarisation that absorbs most. By 5 eV that cross-section has risen further, to 50. The sphere's plasmon needs ε₁ near −3.5 and a small ε₂.", "From 0.73 eV to 1.50 eV the crystal is hyperbolic: ε₁ is negative for one polarisation and positive for another, and in both larger in size than ε₂. The loss matters least at 0.96 eV, where ε is −42 + 22i along a, −0.27 + 12i along b and 12 + 6.5i along c. Its lower end is set by the positive ε₁, and just beyond it ε is 7.2 + 7.4i along c. Its upper end is set by the negative ε₁, and just beyond it ε is −11 + 11i along a.", "The remaining notes are on the crystal's structure and ground state.", "The crystal lies 30 meV per atom above another structure of this formula, one from the Materials Project in space group Cmcm."]}, "run_times": {"this_property": ["r²SCAN+rVV10 single point with independent-particle optics (4 atoms, 560 k-points, 280-point k-mesh for the optics, 83 bands, k·p interpolation between the k-points): 50 s on 4 vCPUs (Intel Xeon)."]}}